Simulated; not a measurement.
{"material": "amorphous Mg₀.₈Ti₀.₂O₁.₀₃N₀.₁₁ on InP", "family": "amorphous insulators on silicon, germanium and other cubic channels", "design": {"channel": "InP", "host": "Mg", "guest": "Ti", "share": 0.2, "nitrogen": 0.1}, "what": "one periodic stack of amorphous Mg₀.₈Ti₀.₂O₁.₀₃N₀.₁₁ and InP(001), with two interfaces", "formula": "In48Mg64Ti16N10O93P40", "method": "A stack is periodic, with two abrupt interfaces on InP(001), and has no native oxide, interlayer, hydrogen or fixed charge. Both of the channel's faces end in In. The insulator has just enough extra anions to take the electrons of the faces' cut bonds. The insulator was melted and quenched between the faces by the learned potential PET-MAD, with every mass set to 25 u, under restraints that keep the channel whole, its back bonds free of anions, the anions apart and the film unpolarised. Then r²SCAN relaxed it for up to about eight steps at one k-point, with the channel's inner planes held, and lined up the two sides by the potentials at their atoms. The insulator's edges are medians over 6 cells of the glass alone, which PET-MAD quenched and r²SCAN relaxed. They are from PBE0 with 1/ε∞ of exact exchange, in one snapshot of PET-MAD's zero-point and 300 K vibrations. The channel's edges are HSE06's at r²SCAN's lattice, with the valence edge raised as spin–orbit coupling raises r²SCAN's. The code is our DFT code, but for the channel's lattice and spin–orbit shift and the glass's ε∞, which are VASP's.", "check_against_measurements": {"summary": "This method failed its check, against internal photoemission from one group on 12 channels and photoemission from seven groups on silicon. Between channels, a change in the insulator's conduction edge over the channel's valence edge was 0.68 eV off (root mean square), where 0.5 was allowed and predicting no change gives 0.70. A change of insulator was 0.69 eV off for electrons, against 0.64, and 0.87 for holes, against 0.92. Without silica, both were about twice as far off as predicting no change. Against internal photoemission, the conduction edges of insulators other than silica lay 0.5 eV too low on silicon, on average, and 0.5 eV too high on germanium. Barriers for holes were 0.7 eV too high on average, and Al₂O₃'s and HfO₂'s on silicon 0.9 to 2.3 eV too high. Nine of the alloy channels weren't compared, SiGe among them. The channel's gap, which the barrier for electrons subtracts, is unchecked, as are the density, the permittivity and the bonds.", "properties": {}}, "caveats": ["The potential feels no long-range field, and it sets where the ions near the interface end up, and so the interface's dipole. Melting eight pairs again in r²SCAN moved their mean barriers by up to 0.7 eV, and the standard errors leave that out.", "A stack has a gap if r²SCAN gives it over 0.3 eV at its one k-point. The others are averaged in, and the mean is unsound if they are the majority.", "By our own rule, a cell is partly crystallised if its cations' strongest Bragg peak is over half a perfect crystal's. Glassy ones have 0.15 to 0.4 of it, and some lie between.", "The hybrid's gaps of these glasses can miss those of real films by about 2 eV either way. Silica's is 9.9 eV against a measured 8.9 (Afanas'ev and Stesmans, 2000)."], "this_stack": {"electron_barrier_ev": 2.043, "hole_barrier_ev": 1.936, "r2scan_gap_at_one_k_point_ev": 1.629}, "mean_of_all_stacks": {"electron_barrier_ev": 2.229, "hole_barrier_ev": 1.75, "percent_with_a_gap": 100.0}, "partly_crystallised": false, "strongest_bragg_peak_of_the_cations": 0.213, "mean_atom_of_the_channel_faces": {"bonds_to_insulator_anions": 2.062, "bonds_to_insulator_cations": 0.562, "bonds_along_the_face": 0.0, "share_with_under_four_bonds": 0.0}, "largest_force_left_ev_angstrom": 0.074, "quench_ps": 14.1, "structure_from_learned_potential": {"lattice_angstrom": [[11.81, 0.0, 0.0], [0.0, 11.81, 0.0], [0.0, 0.0, 33.266]], "sites_fractional": [["In", 0.9871, 0.972, 0.4357], ["In", 0.2924, 0.2992, 0.4494], ["In", 0.008, 0.5098, 0.4343], ["In", 0.2503, 0.7309, 0.4305], ["In", 0.4632, 0.973, 0.4387], ["In", 0.7942, 0.3043, 0.4655], ["In", 0.5155, 0.5107, 0.4469], ["In", 0.7529, 0.736, 0.4398], ["P", 0.1342, 0.3685, 0.4003], ["P", 0.3718, 0.1345, 0.4025], ["P", 0.1328, 0.8762, 0.3944], ["P", 0.3872, 0.6103, 0.3944], ["P", 0.6443, 0.3741, 0.4064], ["P", 0.8692, 0.1326, 0.4072], ["P", 0.6253, 0.8761, 0.3996], ["P", 0.8753, 0.6275, 0.3924], ["In", 0.9981, 0.2452, 0.3572], ["In", 0.2568, 0.0111, 0.3536], ["In", 0.0021, 0.7532, 0.3518], ["In", 0.248, 0.4954, 0.3533], ["In", 0.5111, 0.2554, 0.3586], ["In", 0.7516, 0.0072, 0.3567], ["In", 0.5036, 0.7506, 0.354], ["In", 0.7451, 0.4947, 0.3546], ["P", 0.125, 0.125, 0.3106], ["P", 0.375, 0.375, 0.3106], ["P", 0.125, 0.625, 0.3106], ["P", 0.375, 0.875, 0.3106], ["P", 0.625, 0.125, 0.3106], ["P", 0.875, 0.375, 0.3106], ["P", 0.625, 0.625, 0.3106], ["P", 0.875, 0.875, 0.3106], ["In", 0.0, 0.0, 0.2663], ["In", 0.25, 0.25, 0.2663], ["In", 0.0, 0.5, 0.2663], ["In", 0.25, 0.75, 0.2663], ["In", 0.5, 0.0, 0.2663], ["In", 0.75, 0.25, 0.2663], ["In", 0.5, 0.5, 0.2663], ["In", 0.75, 0.75, 0.2663], ["P", 0.125, 0.375, 0.2219], ["P", 0.375, 0.125, 0.2219], ["P", 0.125, 0.875, 0.2219], ["P", 0.375, 0.625, 0.2219], ["P", 0.625, 0.375, 0.2219], ["P", 0.875, 0.125, 0.2219], ["P", 0.625, 0.875, 0.2219], ["P", 0.875, 0.625, 0.2219], ["In", 0.0, 0.25, 0.1775], ["In", 0.25, 0.0, 0.1775], ["In", 0.0, 0.75, 0.1775], ["In", 0.25, 0.5, 0.1775], ["In", 0.5, 0.25, 0.1775], ["In", 0.75, 0.0, 0.1775], ["In", 0.5, 0.75, 0.1775], ["In", 0.75, 0.5, 0.1775], ["P", 0.125, 0.125, 0.1331], ["P", 0.375, 0.375, 0.1331], ["P", 0.125, 0.625, 0.1331], ["P", 0.375, 0.875, 0.1331], ["P", 0.625, 0.125, 0.1331], ["P", 0.875, 0.375, 0.1331], ["P", 0.625, 0.625, 0.1331], ["P", 0.875, 0.875, 0.1331], ["In", 0.0048, 0.003, 0.0878], ["In", 0.2452, 0.2457, 0.0866], ["In", 0.9956, 0.5053, 0.0881], ["In", 0.246, 0.7559, 0.088], ["In", 0.497, 0.0055, 0.0862], ["In", 0.7411, 0.2592, 0.0883], ["In", 0.4927, 0.5086, 0.0895], ["In", 0.7479, 0.7544, 0.0873], ["P", 0.1145, 0.3742, 0.043], ["P", 0.365, 0.1193, 0.0376], ["P", 0.1371, 0.8874, 0.0407], ["P", 0.3784, 0.6398, 0.0426], ["P", 0.6208, 0.3948, 0.0441], ["P", 0.8836, 0.1453, 0.0465], ["P", 0.633, 0.8899, 0.0414], ["P", 0.8756, 0.6322, 0.0414], ["In", 0.9543, 0.2949, 0.9947], ["In", 0.2897, 0.9541, 0.9836], ["In", 0.9886, 0.7794, 0.0006], ["In", 0.2545, 0.4986, 0.0062], ["In", 0.4697, 0.2877, 0.007], ["In", 0.7897, 0.0055, 0.0021], ["In", 0.5205, 0.7549, 0.9957], ["In", 0.735, 0.5299, 0.9927], ["Mg", 0.2709, 0.3637, 0.764], ["Ti", 0.7625, 0.8072, 0.7622], ["O", 0.8819, 0.4596, 0.4734], ["O", 0.5105, 0.4598, 0.5598], ["N", 0.6457, 0.6596, 0.9604], ["O", 0.196, 0.4545, 0.6544], ["O", 0.9347, 0.2194, 0.8369], ["O", 0.3729, 0.82, 0.4666], ["Mg", 0.6104, 0.3292, 0.8565], ["Mg", 0.1513, 0.5063, 0.8472], ["Mg", 0.5359, 0.7924, 0.492], ["O", 0.064, 0.4466, 0.577], ["O", 0.1588, 0.3792, 0.8073], ["O", 0.3346, 0.4968, 0.7352], ["N", 0.8257, 0.9157, 0.729], ["Mg", 0.0396, 0.8934, 0.9215], ["O", 0.579, 0.7171, 0.614], ["O", 0.2709, 0.2202, 0.9363], ["O", 0.1547, 0.7895, 0.5227], ["Ti", 0.4164, 0.1996, 0.9194], ["Ti", 0.3567, 0.1248, 0.759], ["N", 0.4085, 0.8413, 0.954], ["Mg", 0.0297, 0.8456, 0.6173], ["Mg", 0.651, 0.3792, 0.6801], ["O", 0.1356, 0.2113, 0.6221], ["O", 0.133, 0.9633, 0.641], ["O", 0.682, 0.8932, 0.9106], ["O", 0.2788, 0.339, 0.5739], ["Mg", 0.0103, 0.3224, 0.792], ["O", 0.5287, 0.6363, 0.7082], ["O", 0.3174, 0.8212, 0.8594], ["Mg", 0.973, 0.5624, 0.6118], ["O", 0.6751, 0.5019, 0.6397], ["O", 0.6744, 0.0328, 0.7977], ["O", 0.7823, 0.2828, 0.6755], ["Mg", 0.0248, 0.7302, 0.4912], ["O", 0.9976, 0.5194, 0.877], ["O", 0.714, 0.8126, 0.543], ["O", 0.9771, 0.059, 0.8982], ["Mg", 0.42, 0.9849, 0.542], ["Mg", 0.0571, 0.4549, 0.7004], ["O", 0.1078, 0.7488, 0.9519], ["Mg", 0.0161, 0.0976, 0.6438], ["Ti", 0.1617, 0.3622, 0.6086], ["O", 0.0247, 0.0228, 0.4953], ["Mg", 0.3541, 0.4755, 0.6736], ["N", 0.899, 0.8443, 0.8847], ["Mg", 0.1542, 0.7513, 0.838], ["O", 0.0876, 0.6879, 0.6117], ["Mg", 0.1311, 0.638, 0.5563], ["Mg", 0.1738, 0.9674, 0.7805], ["Mg", 0.2576, 0.9953, 0.8749], ["Mg", 0.8988, 0.2382, 0.7133], ["N", 0.763, 0.0676, 0.8667], ["O", 0.7798, 0.0595, 0.5409], ["Mg", 0.7814, 0.7644, 0.9392], ["O", 0.4837, 0.3748, 0.6847], ["Mg", 0.9528, 0.019, 0.7482], ["Mg", 0.1208, 0.9439, 0.5372], ["O", 0.2404, 0.4091, 0.8834], ["O", 0.2952, 0.6035, 0.5469], ["O", 0.9554, 0.4588, 0.6553], ["O", 0.0342, 0.3192, 0.7328], ["O", 0.8211, 0.1541, 0.756], ["O", 0.1334, 0.5039, 0.9574], ["O", 0.7772, 0.8314, 0.8163], ["Mg", 0.359, 0.646, 0.8524], ["O", 0.6943, 0.2599, 0.8128], ["Mg", 0.5248, 0.3177, 0.5205], ["N", 0.4612, 0.7919, 0.5478], ["O", 0.3357, 0.0006, 0.8042], ["Ti", 0.8241, 0.9853, 0.9125], ["O", 0.6162, 0.878, 0.7452], ["Mg", 0.4952, 0.002, 0.6798], ["O", 0.8551, 0.6829, 0.747], ["O", 0.5333, 0.9165, 0.8507], ["O", 0.5965, 0.4643, 0.8146], ["O", 0.8048, 0.3714, 0.976], ["Ti", 0.9484, 0.8658, 0.8333], ["Mg", 0.5093, 0.1461, 0.5991], ["O", 0.3652, 0.6103, 0.636], ["N", 0.67, 0.0156, 0.6717], ["Mg", 0.9469, 0.5809, 0.7833], ["O", 0.642, 0.6798, 0.7727], ["Ti", 0.7113, 0.6475, 0.6337], ["O", 0.88, 0.1575, 0.6115], ["O", 0.2508, 0.0291, 0.7311], ["O", 0.2858, 0.2413, 0.723], ["Mg", 0.9282, 0.4442, 0.533], ["O", 0.9694, 0.6271, 0.5337], ["Mg", 0.8502, 0.0026, 0.5899], ["Mg", 0.8875, 0.2085, 0.8977], ["O", 0.8873, 0.9178, 0.6395], ["Mg", 0.7118, 0.6081, 0.7229], ["Mg", 0.4399, 0.6161, 0.5808], ["O", 0.023, 0.2625, 0.9373], ["O", 0.4022, 0.1092, 0.643], ["O", 0.3538, 0.2394, 0.7963], ["O", 0.8923, 0.8337, 0.4702], ["Mg", 0.2789, 0.7361, 0.9262], ["Mg", 0.4684, 0.7113, 0.6598], ["Mg", 0.1764, 0.9053, 0.6979], ["Mg", 0.8705, 0.3418, 0.6287], ["O", 0.3731, 0.4058, 0.9726], ["O", 0.5415, 0.2147, 0.9542], ["O", 0.5566, 0.9902, 0.58], ["O", 0.6696, 0.4532, 0.7319], ["Mg", 0.6495, 0.4071, 0.5889], ["O", 0.8813, 0.4357, 0.7997], ["O", 0.1847, 0.7327, 0.6989], ["Mg", 0.7316, 0.1573, 0.6435], ["O", 0.4605, 0.3152, 0.885], ["Mg", 0.1308, 0.1777, 0.7265], ["Ti", 0.5876, 0.8377, 0.5739], ["N", 0.8845, 0.8935, 0.9656], ["O", 0.5278, 0.6723, 0.8532], ["Mg", 0.0481, 0.1852, 0.4988], ["N", 0.105, 0.9265, 0.8392], ["Mg", 0.0271, 0.7352, 0.7289], ["O", 0.4482, 0.8451, 0.692], ["Mg", 0.414, 0.2267, 0.6862], ["Mg", 0.3125, 0.7511, 0.5203], ["Mg", 0.2301, 0.6189, 0.7523], ["O", 0.2383, 0.6251, 0.8123], ["Ti", 0.7734, 0.8991, 0.6771], ["O", 0.4071, 0.7759, 0.7783], ["O", 0.1155, 0.6388, 0.4552], ["Mg", 0.8992, 0.6668, 0.8713], ["O", 0.9191, 0.2689, 0.5122], ["Ti", 0.6885, 0.9493, 0.843], ["O", 0.4597, 0.1674, 0.5416], ["O", 0.8142, 0.3924, 0.575], ["Ti", 0.5098, 0.7728, 0.7371], ["O", 0.8363, 0.6608, 0.6051], ["Ti", 0.7937, 0.1455, 0.8124], ["Ti", 0.0586, 0.6061, 0.9252], ["Ti", 0.4119, 0.8768, 0.8211], ["O", 0.1857, 0.9765, 0.9312], ["O", 0.99, 0.7123, 0.8205], ["Mg", 0.2928, 0.1944, 0.542], ["Mg", 0.1221, 0.1304, 0.9231], ["Mg", 0.205, 0.6439, 0.6495], ["O", 0.2027, 0.2226, 0.495], ["Mg", 0.5411, 0.6588, 0.9125], ["O", 0.1654, 0.6599, 0.8872], ["O", 0.4103, 0.06, 0.898], ["Mg", 0.874, 0.9518, 0.5136], ["O", 0.0675, 0.5765, 0.7424], ["Mg", 0.1609, 0.3558, 0.9304], ["Mg", 0.8626, 0.7396, 0.5555], ["O", 0.9144, 0.0092, 0.8093], ["O", 0.2593, 0.0324, 0.5592], ["Ti", 0.0464, 0.0874, 0.8366], ["O", 0.3863, 0.6085, 0.9102], ["O", 0.7302, 0.7331, 0.6793], ["O", 0.6097, 0.6603, 0.4665], ["N", 0.4111, 0.397, 0.4814], ["Mg", 0.7287, 0.3912, 0.7809], ["Mg", 0.3479, 0.4526, 0.5365], ["O", 0.9593, 0.8909, 0.5623], ["O", 0.0937, 0.1221, 0.7844], ["O", 0.7642, 0.5879, 0.8537], ["Ti", 0.6382, 0.6084, 0.8235], ["O", 0.7552, 0.3264, 0.8914], ["O", 0.0676, 0.8885, 0.7449], ["Mg", 0.5128, 0.9338, 0.9126], ["Mg", 0.5029, 0.4819, 0.7345], ["Mg", 0.8046, 0.2275, 0.5547], ["Mg", 0.6829, 0.046, 0.738], ["Mg", 0.2553, 0.2834, 0.8437], ["Mg", 0.6234, 0.0903, 0.5243], ["O", 0.9081, 0.647, 0.9332], ["O", 0.5358, 0.9713, 0.4948], ["O", 0.1748, 0.1457, 0.8646], ["O", 0.4848, 0.1126, 0.7276], ["O", 0.7877, 0.1158, 0.9472], ["Mg", 0.7046, 0.265, 0.9448], ["O", 0.6728, 0.252, 0.5086], ["Mg", 0.2468, 0.071, 0.6194], ["O", 0.6379, 0.2442, 0.605], ["Mg", 0.8532, 0.437, 0.8606], ["Mg", 0.3748, 0.4454, 0.9143], ["O", 0.9999, 0.11, 0.7002]]}, "structure_after_r2scan": {"lattice_angstrom": [[11.81, 0.0, 0.0], [0.0, 11.81, 0.0], [0.0, 0.0, 33.266]], "sites_fractional": [["In", 0.9807, 0.9611, 0.4377], ["In", 0.2891, 0.2903, 0.4508], ["In", 0.0004, 0.502, 0.4366], ["In", 0.242, 0.7229, 0.4321], ["In", 0.4551, 0.9628, 0.4404], ["In", 0.7889, 0.2884, 0.4662], ["In", 0.5079, 0.5026, 0.4488], ["In", 0.7443, 0.7296, 0.4412], ["P", 0.1315, 0.3649, 0.4018], ["P", 0.3702, 0.1285, 0.4036], ["P", 0.1291, 0.8716, 0.3955], ["P", 0.3834, 0.6067, 0.3958], ["P", 0.6402, 0.3696, 0.4076], ["P", 0.8681, 0.1268, 0.4085], ["P", 0.6211, 0.8724, 0.401], ["P", 0.8712, 0.6234, 0.3942], ["In", 0.9966, 0.2427, 0.3578], ["In", 0.2534, 0.0076, 0.3542], ["In", 0.9981, 0.7489, 0.3526], ["In", 0.2449, 0.4924, 0.354], ["In", 0.5086, 0.2525, 0.3592], ["In", 0.7484, 0.0037, 0.3573], ["In", 0.5001, 0.747, 0.3546], ["In", 0.7416, 0.4913, 0.3553], ["P", 0.125, 0.125, 0.3106], ["P", 0.375, 0.375, 0.3106], ["P", 0.125, 0.625, 0.3106], ["P", 0.375, 0.875, 0.3106], ["P", 0.625, 0.125, 0.3106], ["P", 0.875, 0.375, 0.3106], ["P", 0.625, 0.625, 0.3106], ["P", 0.875, 0.875, 0.3106], ["In", 0.0, 0.0, 0.2663], ["In", 0.25, 0.25, 0.2663], ["In", 0.0, 0.5, 0.2663], ["In", 0.25, 0.75, 0.2663], ["In", 0.5, 0.0, 0.2663], ["In", 0.75, 0.25, 0.2663], ["In", 0.5, 0.5, 0.2663], ["In", 0.75, 0.75, 0.2663], ["P", 0.125, 0.375, 0.2219], ["P", 0.375, 0.125, 0.2219], ["P", 0.125, 0.875, 0.2219], ["P", 0.375, 0.625, 0.2219], ["P", 0.625, 0.375, 0.2219], ["P", 0.875, 0.125, 0.2219], ["P", 0.625, 0.875, 0.2219], ["P", 0.875, 0.625, 0.2219], ["In", 0.0, 0.25, 0.1775], ["In", 0.25, 0.0, 0.1775], ["In", 0.0, 0.75, 0.1775], ["In", 0.25, 0.5, 0.1775], ["In", 0.5, 0.25, 0.1775], ["In", 0.75, 0.0, 0.1775], ["In", 0.5, 0.75, 0.1775], ["In", 0.75, 0.5, 0.1775], ["P", 0.125, 0.125, 0.1331], ["P", 0.375, 0.375, 0.1331], ["P", 0.125, 0.625, 0.1331], ["P", 0.375, 0.875, 0.1331], ["P", 0.625, 0.125, 0.1331], ["P", 0.875, 0.375, 0.1331], ["P", 0.625, 0.625, 0.1331], ["P", 0.875, 0.875, 0.1331], ["In", 0.0072, 0.0002, 0.0878], ["In", 0.247, 0.2426, 0.0869], ["In", 0.9975, 0.5028, 0.0884], ["In", 0.2468, 0.7542, 0.088], ["In", 0.4968, 0.0042, 0.0865], ["In", 0.7427, 0.257, 0.0886], ["In", 0.4945, 0.506, 0.0896], ["In", 0.7495, 0.7519, 0.0871], ["P", 0.1143, 0.3684, 0.0442], ["P", 0.3623, 0.1129, 0.0385], ["P", 0.1352, 0.8821, 0.0404], ["P", 0.3782, 0.6356, 0.0433], ["P", 0.6214, 0.3899, 0.0447], ["P", 0.884, 0.1401, 0.0475], ["P", 0.6299, 0.8848, 0.0422], ["P", 0.8766, 0.6278, 0.042], ["In", 0.9555, 0.2867, 0.9959], ["In", 0.2888, 0.9424, 0.9845], ["In", 0.9892, 0.7709, 0.9989], ["In", 0.2564, 0.4915, 0.0079], ["In", 0.4685, 0.2805, 0.0089], ["In", 0.7856, 0.9993, 0.0043], ["In", 0.5204, 0.7457, 0.9964], ["In", 0.7373, 0.5224, 0.9943], ["Mg", 0.2595, 0.3459, 0.7658], ["Ti", 0.756, 0.7841, 0.7656], ["O", 0.8753, 0.4437, 0.4747], ["O", 0.5023, 0.4435, 0.5632], ["N", 0.6461, 0.6498, 0.962], ["O", 0.1877, 0.4372, 0.6561], ["O", 0.933, 0.2011, 0.8392], ["O", 0.3619, 0.8102, 0.4694], ["Mg", 0.6101, 0.3119, 0.8597], ["Mg", 0.1483, 0.4937, 0.8498], ["Mg", 0.522, 0.7816, 0.4938], ["O", 0.0566, 0.4363, 0.5766], ["O", 0.1495, 0.3662, 0.81], ["O", 0.324, 0.4773, 0.7363], ["N", 0.8207, 0.8912, 0.7316], ["Mg", 0.0513, 0.8822, 0.9165], ["O", 0.5679, 0.7011, 0.6172], ["O", 0.2717, 0.2101, 0.9394], ["O", 0.1454, 0.776, 0.5264], ["Ti", 0.4171, 0.1881, 0.9225], ["Ti", 0.3483, 0.1087, 0.762], ["N", 0.4082, 0.8319, 0.9553], ["Mg", 0.0214, 0.8264, 0.6197], ["Mg", 0.6403, 0.3527, 0.6813], ["O", 0.1194, 0.1949, 0.6243], ["O", 0.1241, 0.9445, 0.6434], ["O", 0.6816, 0.8807, 0.9127], ["O", 0.2655, 0.3234, 0.5778], ["Mg", 0.0006, 0.31, 0.7954], ["O", 0.52, 0.6176, 0.7114], ["O", 0.3199, 0.8045, 0.8626], ["Mg", 0.963, 0.5387, 0.6142], ["O", 0.6673, 0.4842, 0.6439], ["O", 0.6766, 0.0056, 0.8025], ["O", 0.777, 0.2609, 0.6794], ["Mg", 0.0168, 0.7204, 0.4934], ["O", 0.9947, 0.5071, 0.8813], ["O", 0.7084, 0.8015, 0.5509], ["O", 0.9774, 0.0451, 0.9023], ["Mg", 0.411, 0.9717, 0.5445], ["Mg", 0.0502, 0.4307, 0.7023], ["O", 0.1113, 0.7423, 0.9515], ["Mg", 0.0034, 0.0745, 0.6462], ["Ti", 0.1445, 0.3471, 0.6114], ["O", 0.0211, 0.0105, 0.4974], ["Mg", 0.3448, 0.4563, 0.6744], ["N", 0.8966, 0.8333, 0.8861], ["Mg", 0.1557, 0.735, 0.8397], ["O", 0.0749, 0.6676, 0.6142], ["Mg", 0.1192, 0.6169, 0.5583], ["Mg", 0.1717, 0.9475, 0.7841], ["Mg", 0.2602, 0.9868, 0.8753], ["Mg", 0.8918, 0.2149, 0.7169], ["N", 0.764, 0.052, 0.8703], ["O", 0.7709, 0.0438, 0.5425], ["Mg", 0.7784, 0.7547, 0.9411], ["O", 0.4722, 0.3558, 0.6866], ["Mg", 0.9458, 0.9959, 0.7509], ["Mg", 0.1131, 0.9309, 0.5403], ["O", 0.2391, 0.3957, 0.8853], ["O", 0.286, 0.5879, 0.5496], ["O", 0.9611, 0.4214, 0.6538], ["O", 0.0254, 0.2985, 0.7365], ["O", 0.8157, 0.1291, 0.7589], ["O", 0.1351, 0.4943, 0.9597], ["O", 0.7773, 0.8052, 0.8191], ["Mg", 0.3619, 0.6306, 0.8525], ["O", 0.686, 0.2383, 0.815], ["Mg", 0.5191, 0.3061, 0.522], ["N", 0.4516, 0.7775, 0.5504], ["O", 0.3316, 0.986, 0.8092], ["Ti", 0.8323, 0.9741, 0.9172], ["O", 0.6109, 0.8571, 0.7483], ["Mg", 0.4854, 0.9833, 0.6837], ["O", 0.8484, 0.6597, 0.7493], ["O", 0.5355, 0.9019, 0.8542], ["O", 0.6019, 0.4484, 0.8211], ["O", 0.8057, 0.3632, 0.978], ["Ti", 0.9506, 0.8482, 0.8348], ["Mg", 0.4974, 0.1327, 0.6029], ["O", 0.3559, 0.594, 0.6384], ["N", 0.6612, 0.9918, 0.6756], ["Mg", 0.9419, 0.5632, 0.7857], ["O", 0.638, 0.6585, 0.7751], ["Ti", 0.701, 0.6287, 0.6356], ["O", 0.865, 0.1341, 0.6139], ["O", 0.2464, 0.0079, 0.7345], ["O", 0.2755, 0.222, 0.7256], ["Mg", 0.9182, 0.4287, 0.5345], ["O", 0.9579, 0.6136, 0.534], ["Mg", 0.8323, 0.9792, 0.5924], ["Mg", 0.8853, 0.1952, 0.8995], ["O", 0.8783, 0.8967, 0.642], ["Mg", 0.7022, 0.5851, 0.725], ["Mg", 0.431, 0.6013, 0.5834], ["O", 0.0231, 0.2515, 0.9389], ["O", 0.3899, 0.0897, 0.6462], ["O", 0.345, 0.2248, 0.7987], ["O", 0.8853, 0.8253, 0.472], ["Mg", 0.2838, 0.7262, 0.9257], ["Mg", 0.4585, 0.6933, 0.6634], ["Mg", 0.1691, 0.8865, 0.7011], ["Mg", 0.8612, 0.3119, 0.6308], ["O", 0.3744, 0.399, 0.9747], ["O", 0.542, 0.2029, 0.9577], ["O", 0.5469, 0.9773, 0.5832], ["O", 0.6584, 0.4297, 0.7344], ["Mg", 0.6391, 0.3877, 0.5932], ["O", 0.8714, 0.4221, 0.804], ["O", 0.1735, 0.7147, 0.7005], ["Mg", 0.72, 0.1355, 0.6482], ["O", 0.4619, 0.3035, 0.8885], ["Mg", 0.1225, 0.1567, 0.7294], ["Ti", 0.5763, 0.8237, 0.5777], ["N", 0.8781, 0.8851, 0.9677], ["O", 0.5292, 0.6599, 0.8543], ["Mg", 0.0457, 0.1733, 0.4981], ["N", 0.1045, 0.9084, 0.8444], ["Mg", 0.0181, 0.7158, 0.7307], ["O", 0.4384, 0.8267, 0.6961], ["Mg", 0.4036, 0.2079, 0.6887], ["Mg", 0.3021, 0.7356, 0.5231], ["Mg", 0.2202, 0.5986, 0.7538], ["O", 0.2369, 0.6084, 0.8137], ["Ti", 0.7657, 0.8761, 0.6801], ["O", 0.4044, 0.7612, 0.7829], ["O", 0.1091, 0.6305, 0.4575], ["Mg", 0.8985, 0.6546, 0.8748], ["O", 0.9157, 0.2535, 0.5134], ["Ti", 0.6957, 0.9246, 0.8502], ["O", 0.453, 0.1568, 0.5447], ["O", 0.8041, 0.3686, 0.5777], ["Ti", 0.5028, 0.7539, 0.7404], ["O", 0.8278, 0.637, 0.6073], ["Ti", 0.784, 0.1226, 0.8154], ["Ti", 0.0604, 0.5957, 0.9273], ["Ti", 0.414, 0.8638, 0.8246], ["O", 0.1896, 0.9677, 0.9321], ["O", 0.9903, 0.6929, 0.8233], ["Mg", 0.2848, 0.1818, 0.5449], ["Mg", 0.1237, 0.1198, 0.9253], ["Mg", 0.1949, 0.6257, 0.6514], ["O", 0.2003, 0.2126, 0.4967], ["Mg", 0.5456, 0.6406, 0.9132], ["O", 0.166, 0.6446, 0.8888], ["O", 0.4111, 0.0498, 0.9003], ["Mg", 0.8716, 0.9411, 0.5159], ["O", 0.059, 0.5552, 0.7436], ["Mg", 0.1608, 0.3452, 0.9328], ["Mg", 0.8549, 0.723, 0.5589], ["O", 0.9142, 0.9902, 0.8122], ["O", 0.2511, 0.0199, 0.562], ["Ti", 0.0423, 0.0746, 0.8384], ["O", 0.389, 0.5953, 0.911], ["O", 0.723, 0.7104, 0.6815], ["O", 0.6021, 0.6539, 0.4687], ["N", 0.4055, 0.3881, 0.484], ["Mg", 0.72, 0.3722, 0.7839], ["Mg", 0.3382, 0.4361, 0.54], ["O", 0.9506, 0.8762, 0.5649], ["O", 0.094, 0.1022, 0.7873], ["O", 0.7594, 0.5779, 0.8619], ["Ti", 0.6415, 0.5934, 0.8271], ["O", 0.7535, 0.3123, 0.8941], ["O", 0.063, 0.8665, 0.75], ["Mg", 0.5132, 0.9229, 0.9149], ["Mg", 0.4925, 0.462, 0.7347], ["Mg", 0.8046, 0.208, 0.5546], ["Mg", 0.6796, 0.0212, 0.7424], ["Mg", 0.2475, 0.2704, 0.8454], ["Mg", 0.6148, 0.0764, 0.5259], ["O", 0.9115, 0.642, 0.9375], ["O", 0.525, 0.9592, 0.4971], ["O", 0.1704, 0.1329, 0.8667], ["O", 0.476, 0.0965, 0.7307], ["O", 0.7895, 0.108, 0.9499], ["Mg", 0.7046, 0.2546, 0.948], ["O", 0.6674, 0.2376, 0.5106], ["Mg", 0.2349, 0.0559, 0.6222], ["O", 0.6172, 0.2346, 0.6173], ["Mg", 0.847, 0.4281, 0.8651], ["Mg", 0.3743, 0.4331, 0.9158], ["O", 0.9935, 0.0871, 0.703]]}, "definitions": "The barrier for holes is the channel's valence edge less the insulator's, and that for electrons is the insulator's conduction edge less the channel's. By our own rule, the glass's valence edge passes over one filled level for every 20 anions, which in oxides usually puts it 0.2 to 0.7 eV under the highest, and with nitrogen can put it further. Its conduction edge passes over up to as many empty levels that are spread over fewer than ten atoms.", "run_times": ["r²SCAN and HSE06 on the channel's crystal in our DFT code (8 atoms): 28 s on 16 vCPUs (AMD EPYC).", "melt, quench and vibrations of the glass with PET-MAD, 6 runs (118 atoms): 1,181 to 2,520 s each on 4 vCPUs (AMD EPYC, Intel Xeon).", "r²SCAN relaxation of the glass in our DFT code, 6 runs (118 atoms): 210 to 645 s each on 16 vCPUs (AMD EPYC, Intel Xeon).", "levels of the glass in our DFT code, once with HSE06 and twice with dielectric-dependent PBE0, 6 runs (118 atoms): 359 to 879 s each on 16 vCPUs (AMD EPYC, Intel Xeon).", "melt and quench of the insulator on the channel with PET-MAD, 10 runs (271 atoms): 895 to 1,420 s each on 16 vCPUs (AMD EPYC, Intel Xeon).", "r²SCAN relaxation of the stack in our DFT code, 10 runs (271 atoms): 214 to 830 s each on 16 vCPUs (AMD EPYC, Intel Xeon)."]}